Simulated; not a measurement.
{"formula": "Dy3FeGaS7", "space_group": "P6_3", "property": "magnetic ground state among collinear orders", "method": {"name": "r²SCAN", "program": "our DFT code", "known_error": "On insulators without a U in our tests, it told rightly whether a magnet has a net moment or is an antiferromagnet in 124 of 135, missed measured ordered moments by 0.4 μB on average, and gave an order to 9 of 22 that really have none. Its competing phases and elements may have used any of our builds. Put on one zero, their energies agreed within 0.13 meV per atom in nine of ten, but about one magnetic run in fifty ended in another state."}, "notes": ["The moments are spins alone, and a site's is that within a sphere whose radius is about 0.4 of its atom's shortest bond.", "Dy is calculated as trivalent, with its 4f electrons held in the core, so their moment and levels are left out. Its PAW file is pslibrary's, regenerated with an added f projector that was set by agreement with VASP."], "caution": "Some of these results are doubtful; see the notes after them.", "values": {"magnetic_order_without_4f_moments": "antiferromagnetic", "kind_of_order_is_decided_in_this_method": false, "net_moment_without_4f_moments_μB_per_formula_unit": 0.0, "site_moments_without_4f_moments_μB": {"Fe": [3.32, -3.32]}, "list_of_orders": [{"order": "the ground state's order (spins opposed in all of the Fe–Fe pairs at 3.07 Å, none at 9.55 Å and none at 9.61 Å)", "energy_meV_per_magnetic_atom": -64}, {"order": "spins opposed in all of the Fe–Fe pairs at 3.07 Å, none at 9.55 Å and all at 9.61 Å", "energy_meV_per_magnetic_atom": -63}, {"order": "spins opposed in half of the Fe–Fe pairs at 3.07 Å, all at 9.55 Å and all at 9.61 Å", "energy_meV_per_magnetic_atom": -26}, {"order": "spins opposed in none of the Fe–Fe pairs at 3.07 Å, all at 9.55 Å and none at 9.61 Å", "energy_meV_per_magnetic_atom": -1.2}, {"order": "parallel spins", "energy_meV_per_magnetic_atom": 0}]}, "structure": {"cell": {"a": 9.6, "c": 6.138}, "sites": [["Dy", "6c", 0.1547, 0.3774, 0], ["Fe", "2a", 0, 0, 0.1722], ["Ga", "2b", "1/3", "2/3", 0.5747], ["S", "2b", "1/3", "2/3", 0.2091], ["S", "6c", 0.0887, 0.5684, 0.7328], ["S", "6c", 0.1031, 0.2383, 0.4124]], "relaxed_in": "r²SCAN", "starting_structure": "a measured one from the Crystallography Open Database"}, "ground_state": {"method": "r²SCAN", "program": "our DFT code", "energy_above_hull_meV_per_atom": 15}, "notes_on_the_results": {"notes": ["By their coarse meshes of k-points, the list's energies can be several meV off.", "The magnetic order is undecided, since the states that were compared may fill their orbitals differently. The values are for the one that ends lowest. Spins are opposed in all of the Fe–Fe pairs at 3.07 Å. The spins form alternating (001) layers, 3.1 Å apart.", "This is the lowest state found from 16 collinear starts. The list's distances and energies, per Fe, are from rougher runs with fewer k-points, on one structure close to the final one. With the two compared states relaxed and with the full k-points, this state lies 56 meV per Fe below parallel spins.", "This state came from a strain that splits a partly filled degenerate level.", "A distortion to a lower symmetry strains the crystal by up to 0.5% and shifts atoms by up to 0.04 Å, which is averaged out in the structure that is given. Before that averaging, Fe has 6 S at 2.46 to 2.55 Å.", "Without a U, the gap in r²SCAN of a compound with moments on an open d shell can be several times too narrow."]}}